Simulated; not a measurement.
{"formula": "Mg5Ni6Ge", "space_group": "Immm", "property": "electric field gradients and quadrupole couplings", "method": {"name": "r²SCAN", "program": "our DFT code", "known_error": "In our tests on 74 crystals, 83 quadrupole couplings of various elements lay typically 10% from the measured ones, and within 25% four times in five, though small ones can be far off."}, "notes": ["The gradients are for atoms at rest. Vzz is the tensor's principal value of largest size. A coupling is the size of eQVzz/h, for the isotope's tabulated quadrupole moment Q (Stone, IAEA, INDC(NDS)-0833, 2021). A site's number counts its element's sites in the structure's order."], "caution": "Some of these results are doubtful; see the notes after them.", "structure": {"cell": {"a": 4.252, "b": 5.917, "c": 12.745}, "sites": [["Mg", "2a", 0, 0, 0], ["Mg", "4i", 0, 0, 0.3222], ["Mg", "4j", 0.5, 0, 0.1638], ["Ni", "4h", 0, 0.222, 0.5], ["Ni", "8l", 0, 0.2666, 0.1562], ["Ge", "2d", 0.5, 0, 0.5]], "relaxed_in": "r²SCAN", "starting_structure": "a calculated one from the Alexandria database"}, "values": {"sites": {"Mg1": {"Vzz_1e21_V_per_m2": -0.68, "asymmetry": 0.92, "Vzz_axis": "along c", "isotope": "25Mg", "quadrupole_coupling_size_MHz": 3.25, "highest_NQR_line_MHz": 0.87}, "Mg2": {"Vzz_1e21_V_per_m2": 0.34, "asymmetry": 0.03, "Vzz_axis": "along c", "isotope": "25Mg", "quadrupole_coupling_size_MHz": 1.63, "highest_NQR_line_MHz": 0.49}, "Mg3": {"Vzz_1e21_V_per_m2": -0.11, "asymmetry": 0.15, "Vzz_axis": "along a", "isotope": "25Mg", "quadrupole_coupling_size_MHz": 0.523, "highest_NQR_line_MHz": 0.156}, "Ni1": {"Vzz_1e21_V_per_m2": 0.31, "asymmetry": 0.94, "isotope": "61Ni", "quadrupole_coupling_size_MHz": 1.22, "highest_NQR_line_MHz": 0.692}, "Ni2": {"Vzz_1e21_V_per_m2": 0.81, "asymmetry": 0.18, "isotope": "61Ni", "quadrupole_coupling_size_MHz": 3.19, "highest_NQR_line_MHz": 1.6}, "Ge": {"Vzz_1e21_V_per_m2": -1.82, "asymmetry": 0.67, "isotope": "73Ge", "quadrupole_coupling_size_MHz": 8.61, "highest_NQR_line_MHz": 1.38}}}, "ground_state": {"method": "r²SCAN", "program": "our DFT code", "energy_above_hull_meV_per_atom": 90, "magnetic_order": "none", "kind_of_order_is_decided_in_this_method": false}, "notes_on_the_results": {"notes": ["At Mg3, a coarser mesh of k-points changes the gradient by 11%.", "The gradient at Ni1 and Ni2 is less sure than the known error says. In our repeats of gradients over 0.3 × 10²¹ V/m² that passed our other checks, our DFT code's and VASP's sizes differed by over a quarter at 17 of 48 sites of Ni and 12 of 44 of Ir, against 4% of all others.", "At Ni1, Ni2 and Ge, a coarser mesh of k-points may change the gradient by up to a quarter, or by 0.04 × 10²¹ V/m² where it is small.", "Where the asymmetry is near 1, Vzz's sign and axis say little.", "The remaining notes are on the crystal's structure and ground state.", "The crystal's relaxation began in space group C2/m with 12 atoms in the primitive cell, and ended within 0.03 Å of the higher symmetry of space group Immm.", "The magnetic order is undecided, since the lowest states are too close to rank with confidence."]}, "run_times": {"this_property": ["Our DFT code, r²SCAN single point with electric field gradients, 2 runs (12 atoms): 14 s (540 k-points) and 22 s (1,125 k-points) on 16 vCPUs (AMD EPYC)."]}}